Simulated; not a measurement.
{"formula": "AlN", "crystal": "AlN", "space_group": "P6_3mc", "property": "how much a point defect lowers the lattice thermal conductivity", "of": {"defect": "Li between the atoms", "charge": 1, "unpaired_electrons": 0, "masses_amu": {"Li": 6.9}, "1e20_per_cm3_as_percent_of_the_atoms": 0.1}, "series": ["Defects between the atoms in AlN, at a charge of +1, as scatterers of heat", "Li between the atoms in AlN, at each charge, as a scatterer of heat", "Li between the atoms in different crystals, at a charge of +1, as a scatterer of heat"], "method": {"programs": "VASP 6.6.1 for the forces, phono3py 4.13 for three-phonon scattering and the Boltzmann equation, FourPhonon 1.3 for four-phonon scattering, and our own scripts for the sum over the three lowest branches, isotope scattering (by Tamura's formula), relaxations, force constants and T-matrix", "steps": ["The defect's spin and starting structure were taken from a separate search of ours in VASP, among several structures.", "It was relaxed in r²SCAN in supercells of 72 and 192 sites, and from r²SCAN's structure in HSE06 and in PBEsol in 72, each at that method's own lattice constants, in a uniform background charge. Since one k-point can distort a defect in the small supercell, r²SCAN relaxed it there with 3 symmetric ones, and the force that one alone then leaves was taken out of the other two methods' relaxations. Its distances and stretching constants are given for the large supercell in r²SCAN, and for the small one in the other two.", "In each of those, force constants were calculated for the guest and its first neighbours, and for any far-moved or spin-bearing atoms and their neighbours, by moves of ±0.02 Å, with symmetry used for equivalent atoms. HSE06 and PBEsol take the change from the small supercell to the large one from r²SCAN. Further out, to about 9 Å, the change in the force constants comes from the defect's strain and the pure crystal's third-order constants.", "Each phonon's rate of scattering is the T-matrix's, which holds to all orders for one defect in an endless crystal (after Mingo and others, 2010). It's averaged over the defect's orientations, multiplied by the concentration, and added to the phonon's other rates. A rate that is given for a frequency is a weighted mean over the phonons within about 12% of it, each scaled to it as the fourth power (or within about 20% and as the square, for the pure crystal's). So near a sharp resonance it can be far from the rate at that very frequency. Mass and bonds interfere, so their separate parts don't add up to the whole. A resonance here is a frequency at which one scattering channel's phase shift rises through an odd multiple of π/2, where that channel scatters as strongly as it can. It may be sharp or very broad, and is counted only if the shift goes on by at least 0.1π before it falls back. The shifts are found with the crystal's spectrum smoothed over about 0.2% of its highest frequency, so a resonance that needs a sharper feature of that spectrum, such as a flat band's edge, isn't counted. In 200 tests on coarser grids of frequencies and wavevectors, 96% gave the same result within 3%. In the others the lowest resonance moved by up to 60%, or was found on only one grid.", "The pure crystal was relaxed in each method, at 0 K and with no thermal expansion. HSE06's was relaxed in r²SCAN with the hybrid's change in the forces and stress added, as found in a supercell of 72 atoms.", "Its harmonic force constants come from moving each atom by ±0.02 Å, in r²SCAN in a supercell of 192 atoms. HSE06's and PBEsol's are those, plus the method's own difference from r²SCAN in 72 atoms. Each supercell has one k-point, away from Γ, and a cutoff of 420 eV. The dipoles' long-range part has VASP's Born charges in PBEsol, and the electronic permittivity in r²SCAN from our DFT code. It's multiplied by 1.01 in HSE06 and 0.92 in PBEsol, as fitted to their distant force constants.", "Its third- and fourth-order constants were fitted to the forces in small, randomly shaken supercells, in r²SCAN and in PBEsol. HSE06 has no fit of its own. It takes r²SCAN's, with the third order multiplied by 0.99, the ratio of the two methods' cubic forces in one shaken supercell.", "The conductivity is the lattice's alone, with three-phonon, four-phonon and natural isotope scattering, and is a mean over directions unless one is named. Relaxation times were summed over a mesh of 10,625 wavevectors, except in the three lowest branches, which our own script summed over 6,000 distinct ones that crowd towards Γ. There the three- and four-phonon rates are interpolated, with the three-phonon ones near Γ calculated on meshes two and four times as fine. For longer waves than were calculated, both are taken to fall as the square of the frequency. What the full solution of the Boltzmann equation adds to the relaxation times' result was taken from a mesh of 2,025 wavevectors, and the tunnelling between branches was added."], "known_error": "This method missed our pass mark against measurements at 300 K. For 11 impurities that give few free carriers, r²SCAN's added thermal resistivity is typically off by a factor of 1.6, either way, where the mark was 1.5. The worst three are off by 2.5 to 3, and the conductivity itself typically by 22%. Of 21 pairs of their samples that differ clearly, 15 are in the right order. A twelfth impurity gave no result. No interstitial is in that check. It's much worse for dopants that give free carriers. For five in Si, 3C-SiC and GaN, the measured added resistivity is typically four times r²SCAN's, and can be far more, probably because the carriers' own scattering is left out. So these values aren't those of a crystal with that many free carriers. The change in the force constants is cut off beyond the nearest atoms, in every method alike. Against r²SCAN's own forces for a frozen sound wave, on ten dopants, that put the bonds' part of the scattering off by about 10% in the middle of the acoustic band, and by a typical factor of 1.5 (2.7 at worst) at the lowest frequencies tested, either way. Against published calculations of 12 defects, r²SCAN's added resistivity is within 40% for nine. For three shallow dopants it's about two to four times smaller than theirs, which we haven't explained."}, "results": {"r²SCAN": {"mean_conductivity_at_300_K_without_free_carriers_W_per_m_K": {"pure": 339, "1e17 per cm³": 339, "1e18 per cm³": 337, "1e19 per cm³": 320, "1e20 per cm³": 238, "1e21 per cm³": 116}, "defects_per_cm3_that_lower_it_by": {"a tenth": 2e+19, "half": 3.4e+20}, "with_1e20_defects_per_cm3": {"fall_at_300_K_percent": 30, "added_thermal_resistivity_at_300_K_m_K_per_kW": 1.3, "conductivity_at_300_K_with_part_of_the_scattering_W_per_m_K": {"the change of the bonds alone, as if the guest had no mass": 250}, "other_conductivities_W_per_m_K": {"across c, at 300 K": {"pure": 347, "with_defects": 243}, "along c, at 300 K": {"pure": 324, "with_defects": 227}, "at 200 K": {"pure": 724, "with_defects": 422}, "at 400 K": {"pure": 219, "with_defects": 167}, "at 600 K": {"pure": 129, "with_defects": 107}, "with boundaries that limit free paths to 20 nm, at 300 K": {"pure": 36.8, "with_defects": 30.5}, "with boundaries that limit free paths to 100 nm, at 300 K": {"pure": 103, "with_defects": 71.6}, "with boundaries that limit free paths to 1000 nm, at 300 K": {"pure": 227, "with_defects": 147}}, "below_which_half_of_the_heat_is_carried_by_relaxation_times_at_300_K": {"frequency_THz": {"pure": 5.4}, "free_path_nm": {"pure": 280}}, "mean_scattering_rates_of_phonons_at_300_K_per_ns": {"2 THz": {"by_the_defects": 0.1, "by_their_bonds_alone": 0.092, "in_the_pure_crystal": 3.2}, "3 THz": {"by_the_defects": 0.54, "by_their_bonds_alone": 0.49, "in_the_pure_crystal": 7.0}, "4 THz": {"by_the_defects": 1.8, "by_their_bonds_alone": 1.6, "in_the_pure_crystal": 13}, "6 THz": {"by_the_defects": 13, "by_their_bonds_alone": 9.9, "in_the_pure_crystal": 32}, "8 THz": {"by_the_defects": 74, "by_their_bonds_alone": 61, "in_the_pure_crystal": 63}, "12 THz": {"by_the_defects": 87, "by_their_bonds_alone": 61, "in_the_pure_crystal": 150}}}, "lowest_resonance": "none up to 13 THz, below which over 90% of the pure crystal's heat is carried", "the_guest's_neighbours": [{"to": "3 N", "distance_Å": 1.93, "stretching_constant_eV_per_Å2": 2.8}, {"to": "3 Al", "distance_Å": 2.23, "stretching_constant_eV_per_Å2": 5.5}, {"to": "3 Al", "distance_Å": 2.36, "stretching_constant_eV_per_Å2": 4.0}, {"to": "3 N", "distance_Å": 2.43, "stretching_constant_eV_per_Å2": -1.3}], "principal_stiffnesses_against_moving_that_atom_alone_eV_per_Å2": {"Li": [7.3, 10.9, 10.9]}}, "HSE06": {"mean_conductivity_at_300_K_without_free_carriers_W_per_m_K": {"pure": 334, "1e17 per cm³": 334, "1e18 per cm³": 332, "1e19 per cm³": 316, "1e20 per cm³": 235, "1e21 per cm³": 115}, "defects_per_cm3_that_lower_it_by": {"a tenth": 2e+19, "half": 3.5e+20}, "with_1e20_defects_per_cm3": {"fall_at_300_K_percent": 30, "added_thermal_resistivity_at_300_K_m_K_per_kW": 1.3, "conductivity_at_300_K_with_part_of_the_scattering_W_per_m_K": {"the change of the bonds alone, as if the guest had no mass": 247}, "other_conductivities_W_per_m_K": {"across c, at 300 K": {"pure": 342, "with_defects": 240}, "along c, at 300 K": {"pure": 320, "with_defects": 226}, "at 200 K": {"pure": 712, "with_defects": 416}, "at 400 K": {"pure": 216, "with_defects": 166}, "at 600 K": {"pure": 127, "with_defects": 106}, "with boundaries that limit free paths to 20 nm, at 300 K": {"pure": 36.8, "with_defects": 30.4}, "with boundaries that limit free paths to 100 nm, at 300 K": {"pure": 102, "with_defects": 71.4}, "with boundaries that limit free paths to 1000 nm, at 300 K": {"pure": 224, "with_defects": 146}}, "below_which_half_of_the_heat_is_carried_by_relaxation_times_at_300_K": {"frequency_THz": {"pure": 5.3}, "free_path_nm": {"pure": 280}}, "mean_scattering_rates_of_phonons_at_300_K_per_ns": {"2 THz": {"by_the_defects": 0.1, "by_their_bonds_alone": 0.094, "in_the_pure_crystal": 3.3}, "3 THz": {"by_the_defects": 0.55, "by_their_bonds_alone": 0.5, "in_the_pure_crystal": 7.1}, "4 THz": {"by_the_defects": 1.8, "by_their_bonds_alone": 1.6, "in_the_pure_crystal": 14}, "6 THz": {"by_the_defects": 13, "by_their_bonds_alone": 10, "in_the_pure_crystal": 32}, "8 THz": {"by_the_defects": 75, "by_their_bonds_alone": 62, "in_the_pure_crystal": 65}, "12 THz": {"by_the_defects": 87, "by_their_bonds_alone": 60, "in_the_pure_crystal": 150}}}, "lowest_resonance": "none up to 13 THz, below which over 90% of the pure crystal's heat is carried", "the_guest's_neighbours": [{"to": "3 N", "distance_Å": 1.92, "stretching_constant_eV_per_Å2": 2.7}, {"to": "3 Al", "distance_Å": 2.23, "stretching_constant_eV_per_Å2": 5.5}, {"to": "3 Al", "distance_Å": 2.35, "stretching_constant_eV_per_Å2": 4.1}, {"to": "3 N", "distance_Å": 2.43, "stretching_constant_eV_per_Å2": -1.3}], "principal_stiffnesses_against_moving_that_atom_alone_eV_per_Å2": {"Li": [7.2, 10.7, 10.7]}}, "PBEsol": {"mean_conductivity_at_300_K_without_free_carriers_W_per_m_K": {"pure": 308, "1e17 per cm³": 308, "1e18 per cm³": 306, "1e19 per cm³": 290, "1e20 per cm³": 213, "1e21 per cm³": 101}, "defects_per_cm3_that_lower_it_by": {"a tenth": 1.9e+19, "half": 3.2e+20}, "with_1e20_defects_per_cm3": {"fall_at_300_K_percent": 31, "added_thermal_resistivity_at_300_K_m_K_per_kW": 1.4, "conductivity_at_300_K_with_part_of_the_scattering_W_per_m_K": {"the change of the bonds alone, as if the guest had no mass": 223}, "other_conductivities_W_per_m_K": {"across c, at 300 K": {"pure": 314, "with_defects": 217}, "along c, at 300 K": {"pure": 297, "with_defects": 206}, "at 200 K": {"pure": 644, "with_defects": 365}, "at 400 K": {"pure": 201, "with_defects": 152}, "at 600 K": {"pure": 118, "with_defects": 98.4}, "with boundaries that limit free paths to 20 nm, at 300 K": {"pure": 35.5, "with_defects": 29.4}, "with boundaries that limit free paths to 100 nm, at 300 K": {"pure": 97.6, "with_defects": 68.0}, "with boundaries that limit free paths to 1000 nm, at 300 K": {"pure": 211, "with_defects": 137}}, "below_which_half_of_the_heat_is_carried_by_relaxation_times_at_300_K": {"frequency_THz": {"pure": 5.2}, "free_path_nm": {"pure": 260}}, "mean_scattering_rates_of_phonons_at_300_K_per_ns": {"2 THz": {"by_the_defects": 0.13, "by_their_bonds_alone": 0.12, "in_the_pure_crystal": 3.7}, "3 THz": {"by_the_defects": 0.71, "by_their_bonds_alone": 0.65, "in_the_pure_crystal": 7.8}, "4 THz": {"by_the_defects": 2.4, "by_their_bonds_alone": 2.1, "in_the_pure_crystal": 15}, "6 THz": {"by_the_defects": 19, "by_their_bonds_alone": 15, "in_the_pure_crystal": 36}, "8 THz": {"by_the_defects": 81, "by_their_bonds_alone": 68, "in_the_pure_crystal": 70}, "12 THz": {"by_the_defects": 80, "by_their_bonds_alone": 55, "in_the_pure_crystal": 180}}}, "lowest_resonance": "none up to 12 THz, below which over 90% of the pure crystal's heat is carried", "the_guest's_neighbours": [{"to": "3 N", "distance_Å": 1.93, "stretching_constant_eV_per_Å2": 2.6}, {"to": "3 Al", "distance_Å": 2.23, "stretching_constant_eV_per_Å2": 5.4}, {"to": "3 Al", "distance_Å": 2.36, "stretching_constant_eV_per_Å2": 3.9}, {"to": "3 N", "distance_Å": 2.43, "stretching_constant_eV_per_Å2": -1.2}], "principal_stiffnesses_against_moving_that_atom_alone_eV_per_Å2": {"Li": [7.1, 10.4, 10.4]}}}, "agreement": "At 300 K, 1e20 of these defects per cm³ lower the mean conductivity by 30% in r²SCAN, 30% in HSE06 and 31% in PBEsol. So the methods agree closely on the added resistivity, whose largest value is 1.15 times the smallest. None of them has a resonance in the range that was searched.", "structure": {"host": {"cell_in_Å": {"r²SCAN": {"a": 3.105, "c": 4.976}, "HSE06": {"a": 3.104, "c": 4.975}, "PBEsol": {"a": 3.113, "c": 4.982}}, "sites_in_r²SCAN": [["Al", "2b", 0.3333, 0.6667, 0.0017], ["N", "2b", 0.3333, 0.6667, 0.3833]], "starting_structure": "a measured one from the Crystallography Open Database"}, "the_guest's_place_in_r²SCAN_as_fractions_of_the_cell": [0.0, 0.0, 0.22], "nearby_atoms_in_r²SCAN_in_Å_from_the_guest_with_x_along_a_and_y_in_the_plane_of_a_and_b": [["Li", 0.0, 0.0, 0.0], ["N", 0.0, 1.76, 0.78], ["N", 1.52, -0.88, 0.78], ["N", -1.52, -0.88, 0.78], ["Al", 0.0, 1.9, -1.17], ["Al", 1.64, -0.95, -1.17], ["Al", -1.64, -0.95, -1.17], ["Al", 1.61, 0.93, 1.46], ["Al", -1.61, 0.93, 1.46], ["Al", 0.0, -1.86, 1.46], ["N", 1.53, 0.89, -1.66], ["N", -1.53, 0.89, -1.66], ["N", 0.0, -1.77, -1.66]]}, "notes": {"on all the methods": ["These values are for this defect alone, spread at random, with no clusters or precipitates. The higher concentrations may be far more than the crystal can dissolve.", "A charged defect comes with free carriers or with other defects that balance its charge, and their own scattering is left out, as is any heat that carriers conduct. For a shallow dopant, the free carriers can scatter more than the dopant does.", "The charge's pull on the ions is included only within the supercell. In 16 tests in r²SCAN, carrying it on to 11 Å by Coulomb's law typically raised the added resistivity by about 10% (from −4 to +21%), so it's probably a little low here, unless other charges screen that pull. The rates at the lowest frequencies typically rose by half, and at most nearly threefold, while some others fell. In 56 more tests it moved the lowest resonance by over 10% in about a tenth, and at most by a factor of two.", "Spin–orbit coupling is left out.", "In r²SCAN, the added resistivity at 1e20 per cm³ changes by 1.5% without the finest mesh of wavevectors, by relaxation times.", "The pure crystal's own force constants and scattering rates were calculated once beforehand, in 203 core-hours, which the runs below leave out.", "VASP prints its BRMIX warning once in a charged cell's first, rough run, since that starts from neutral atoms' density. That one is harmless."]}, "run_times": ["r²SCAN relaxation in VASP, 2 runs (73 to 193 atoms): 648 to 677 s each on 32 vCPUs (AMD EPYC, Intel Xeon).", "r²SCAN relaxation in VASP (73 atoms): 84 s on 16 vCPUs (AMD EPYC).", "r²SCAN force constants in VASP (73 atoms): 1,635 s on 16 vCPUs (AMD EPYC).", "the change in the force constants, and the supercell's stability, 4 runs: 1 to 2 s each on 4 vCPUs (AMD EPYC).", "r²SCAN force constants in VASP, 3 runs (193 atoms): 1,496 to 2,233 s each on 32 vCPUs (AMD EPYC, Intel Xeon).", "the T-matrix, and the Boltzmann equation in phono3py, 3 runs: 232 to 339 s each on 16 vCPUs (AMD EPYC).", "the scattering's phase shifts, for any resonances, 3 runs: 57 to 76 s each on 16 vCPUs (AMD EPYC).", "HSE06 relaxation in VASP (73 atoms): 227 s on 16 vCPUs (AMD EPYC).", "HSE06 force constants in VASP (73 atoms): 1,445 s on 16 vCPUs (Intel Xeon).", "PBEsol relaxation in VASP (73 atoms): 72 s on 16 vCPUs (Intel Xeon).", "PBEsol force constants in VASP (73 atoms): 481 s on 16 vCPUs (AMD EPYC)."]}